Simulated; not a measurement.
{"formula": "Ag2SiTe2Se", "space_group": "Cmc2_1", "property": "infrared spectrum", "method": {"name": "r²SCAN+rVV10, from the harmonic vibrations at Γ and the Born charges, with the response to a field in r²SCAN", "program": "dft", "known_error": "In our tests of r²SCAN on 200 measured infrared and Raman lines of 41 crystals, half of the frequencies were within 1.6% and nine in ten within 7%, soft ones worst, but no intensity was compared with a measurement."}, "notes": ["By symmetry, the optical modes are 8A2, seen in Raman spectra alone; and 9A1 + 7B1 + 9B2, seen in both Raman and infrared spectra.", "Only a few kinds of bond are examined in naming a mode's motion, so it may also stretch others.", "The lines are at their harmonic, transverse frequencies. Stability away from Γ wasn't calculated. Intensities are areas, averaged over directions and for a mole of the formula as it's written. A relative one has the largest as 100, and is null where symmetry forbids the line. Brackets give the direction of the field that is absorbed. Only the main shares of the kinetic energy are given.", "The values leave out spin–orbit coupling.", "The remaining notes are on the crystal's structure and ground state.", "r²SCAN+rVV10 puts Cu's and Ag's filled d levels too high, so such a compound's gap is typically 0.6 to 1.1 eV too narrow, and can close."], "caution": "Some of these results are doubtful; see the notes after them.", "values": {"infrared_active_lines": 25, "strongest_line_cm-1": 277, "its_intensity_km_per_mol": 480, "total_intensity_km_per_mol": 1336, "highest_polar_longitudinal_frequency_cm-1": 392, "lines": [{"frequency_cm-1": 20, "symmetry": "A2", "relative_intensity": null, "raman_active": true, "kinetic_energy": "Ag 62%, Te 32%"}, {"frequency_cm-1": 25, "symmetry": "A1 (∥ c)", "relative_intensity": 0, "raman_active": true, "kinetic_energy": "Ag 57%, Te 39%"}, {"frequency_cm-1": 32, "symmetry": "B1 (∥ a)", "relative_intensity": 0, "raman_active": true, "kinetic_energy": "Ag 57%, Te 42%"}, {"frequency_cm-1": 33, "symmetry": "A2", "relative_intensity": null, "raman_active": true, "kinetic_energy": "Ag 63%, Te 24%"}, {"frequency_cm-1": 40, "symmetry": "B2 (∥ b)", "relative_intensity": 0, "raman_active": true, "kinetic_energy": "Ag 71%, Te 17%"}, {"frequency_cm-1": 43, "symmetry": "A1 (∥ c)", "relative_intensity": 0, "raman_active": true, "kinetic_energy": "Ag 72%"}, {"frequency_cm-1": 54, "symmetry": "B1 (∥ a)", "relative_intensity": 0, "raman_active": true, "kinetic_energy": "Ag 59%, Te 32%"}, {"frequency_cm-1": 58, "symmetry": "B2 (∥ b)", "relative_intensity": 0, "raman_active": true, "kinetic_energy": "Ag 63%, Te 29%"}, {"frequency_cm-1": 62, "symmetry": "A2", "relative_intensity": null, "raman_active": true, "kinetic_energy": "Te 48%, Ag 47%"}, {"frequency_cm-1": 85, "symmetry": "B1 (∥ a)", "relative_intensity": 6, "raman_active": true, "kinetic_energy": "Ag 73%, Te 18%"}, {"frequency_cm-1": 95, "symmetry": "A1 (∥ c)", "relative_intensity": 2, "raman_active": true, "kinetic_energy": "Se 50%, Ag 32%, Si 18%"}, {"frequency_cm-1": 96, "symmetry": "A2", "relative_intensity": null, "raman_active": true, "kinetic_energy": "Te 54%, Ag 40%"}, {"frequency_cm-1": 107, "symmetry": "B2 (∥ b)", "relative_intensity": 3, "raman_active": true, "kinetic_energy": "Ag 60%, Te 19%, Se 16%"}, {"frequency_cm-1": 110, "symmetry": "B1 (∥ a)", "relative_intensity": 0, "raman_active": true, "kinetic_energy": "Te 67%, Se 30%"}, {"frequency_cm-1": 111, "symmetry": "A2", "relative_intensity": null, "raman_active": true, "kinetic_energy": "Te 51%, Se 34%"}, {"frequency_cm-1": 123, "symmetry": "A1 (∥ c)", "relative_intensity": 0, "raman_active": true, "kinetic_energy": "Ag 45%, Te 43%"}, {"frequency_cm-1": 133, "symmetry": "B2 (∥ b)", "relative_intensity": 3, "raman_active": true, "kinetic_energy": "Te 67%, Ag 30%"}, {"frequency_cm-1": 138, "symmetry": "A1 (∥ c)", "relative_intensity": 6, "raman_active": true, "kinetic_energy": "Te 59%, Ag 29%"}, {"frequency_cm-1": 138, "symmetry": "A2", "relative_intensity": null, "raman_active": true, "kinetic_energy": "Te 57%, Ag 40%"}, {"frequency_cm-1": 142, "symmetry": "B1 (∥ a)", "relative_intensity": 0, "raman_active": true, "kinetic_energy": "Te 53%, Ag 43%"}, {"frequency_cm-1": 142, "symmetry": "B2 (∥ b)", "relative_intensity": 2, "raman_active": true, "kinetic_energy": "Te 72%, Ag 25%"}, {"frequency_cm-1": 144, "symmetry": "A1 (∥ c)", "relative_intensity": 0, "raman_active": true, "kinetic_energy": "Te 69%, Ag 25%"}, {"frequency_cm-1": 148, "symmetry": "A2", "relative_intensity": null, "raman_active": true, "kinetic_energy": "Se 44%, Ag 33%, Te 23%"}, {"frequency_cm-1": 152, "symmetry": "B1 (∥ a)", "relative_intensity": 3, "raman_active": true, "kinetic_energy": "Se 40%, Te 32%, Ag 27%"}, {"frequency_cm-1": 153, "symmetry": "B2 (∥ b)", "relative_intensity": 0, "raman_active": true, "kinetic_energy": "Se 72%"}, {"frequency_cm-1": 171, "symmetry": "A1 (∥ c)", "relative_intensity": 1, "raman_active": true, "kinetic_energy": "Se 69%, Te 25%"}, {"frequency_cm-1": 178, "symmetry": "B2 (∥ b)", "relative_intensity": 1, "raman_active": true, "kinetic_energy": "Se 64%, Te 33%"}, {"frequency_cm-1": 277, "symmetry": "A1 (∥ c)", "relative_intensity": 100, "raman_active": true, "kinetic_energy": "Si 73%, Se 26%", "motion": "stretches Si–Se"}, {"frequency_cm-1": 292, "symmetry": "B2 (∥ b)", "relative_intensity": 23, "raman_active": true, "kinetic_energy": "Si 89%", "motion": "stretches Si–Se"}, {"frequency_cm-1": 350, "symmetry": "A1 (∥ c)", "relative_intensity": 0, "raman_active": true, "kinetic_energy": "Si 87%", "motion": "stretches Si–Se and Si–Te"}, {"frequency_cm-1": 367, "symmetry": "B2 (∥ b)", "relative_intensity": 50, "raman_active": true, "kinetic_energy": "Si 85%", "motion": "stretches Si–Se"}, {"frequency_cm-1": 378, "symmetry": "B1 (∥ a)", "relative_intensity": 76, "raman_active": true, "kinetic_energy": "Si 88%", "motion": "stretches Si–Te"}, {"frequency_cm-1": 383, "symmetry": "A2", "relative_intensity": null, "raman_active": true, "kinetic_energy": "Si 89%", "motion": "stretches Si–Te"}]}, "structure": {"cell": {"a": 13.035, "b": 7.463, "c": 6.873}, "sites": [["Ag", "8b", 0.1475, 0.1585, 0], ["Si", "4a", 0, 0.355, 0.4885], ["Te", "8b", 0.1591, 0.1973, 0.3965], ["Se", "4a", 0, 0.3593, 0.8442]], "relaxed_in": "r²SCAN+rVV10", "starting_structure": "a calculated one from the Alexandria database"}, "ground_state": {"method": "r²SCAN+rVV10", "program": "dft", "energy_above_hull_meV_per_atom": 69, "magnetic_order": "none"}, "notes_on_the_results": {"notes": ["The Born charges, as means over directions and each element's atoms, are 1.12 for Ag, 2.90 for Si, −1.50 for Te and −2.15 for Se. A line's dipole needn't follow from the mean Born charges, since their principal values run from −2.44 to −0.99 for Te and from −4.03 to −0.98 for Se.", "The lowest vibration at Γ, at 20 cm⁻¹, is too near zero to tell whether the crystal would distort."]}, "run_times": {"this_property": ["r²SCAN+rVV10 finite-difference Γ-point phonons with their ground state (12 atoms, 72 k-points): 3.0 min on 16 vCPUs (AMD EPYC).", "r²SCAN DFPT permittivity and Born charges with their ground state (12 atoms, 72 k-points, 252-point k-mesh for the density and further k-points of its own for the field's response): 4.8 min on 16 vCPUs (AMD EPYC).", "Together these used 2.1 vCPU-hours."]}}